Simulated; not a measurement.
{"formula": "TiC", "space_group": "Fm-3m", "property": "relaxed structure and ground state", "method": {"name": "HSEsol", "program": "dft", "in_general": "The crystal is relaxed with density functional theory in a plane-wave PAW code, using HSEsol, a hybrid of PBEsol with a quarter of exact exchange at short range, with spin. DFT starts from a learned potential's guess (PET-MAD or PET-OMat) where that lies near the starting structure, and from the starting structure too where the guess goes far. A few collinear magnetic orders are tried wherever a moment survives, and the relaxation keeps the starting symmetry unless such an order lowers it. All this is at 0 K, for perfectly ordered crystals, without zero-point energy, spin–orbit coupling, a Hubbard U or long-range dispersion forces. Here r²SCAN relaxes each crystal first and searches its magnetic orders. HSEsol then relaxes it again on a coarser k-mesh, and its energy is corrected to the usual mesh by the change that r²SCAN shows between the two. In HSE06, where we tested it, that leaves an error of about 2 meV per atom in an insulator, and up to 20 in a metal. Where both functionals give a crystal no moments and a gap of over 0.15 eV, and r²SCAN shows that the coarser mesh displaces its structure, that is corrected in the same way.", "caveats": ["HSEsol keeps HSE06's screening length, which HSE06's authors chose partly by its agreement with 13 solids' measured band gaps."]}, "notes": ["HSEsol began from r²SCAN's result, and ran on a coarser k-mesh. Its energy is corrected to the usual mesh by the change that r²SCAN shows between the two, which in a metal leaves it uncertain by 5 to 20 meV per atom."], "structure": {"cell": {"a": 4.279}, "sites": [["Ti", "4a", 0, 0, 0], ["C", "4b", 0.5, 0.5, 0.5]], "relaxed_in": "HSEsol", "starting_structure": "a measured one from the Crystallography Open Database", "before_relaxation": {"space_group": "Fm-3m", "cell": {"a": 4.328}, "sites": [["Ti", "4a", 0, 0, 0], ["C", "4b", 0.5, 0.5, 0.5]]}}, "values": {"volume_Å3_per_atom": 9.79, "density_g_per_cm3": 5.08, "formation_energy_eV_per_atom": -1.036, "band_gap_eV": 0.0, "magnetic_order": "none"}, "measured": ["Measured at an unlisted temperature: a = 4.328 Å (Acta Chemica Scandinavica A 32, 89, 1978; COD 9012564). The relaxed volume is 3.4% smaller."], "notes_on_the_results": {"notes": ["Relaxed TiC: space group Fm-3m, 2 atoms in the primitive cell, 9.79 Å³ per atom, 5.08 g/cm³", "Neighbours: Ti has 6 C at 2.14 Å and 12 Ti at 3.03 Å [TiC₆ octahedron]. C has 6 Ti at 2.14 Å.", "Formation energy: −1.036 eV per atom, from ω-Ti (space group P6/mmm, ferrimagnetic in the lowest state that our search found in HSEsol, unlike the real metal; HSEsol puts this form 27 meV per atom lower than hcp Ti) and graphite (space group P6_3/mmc).", "Magnetism: no moments. No lower state with moments came from a search in r²SCAN, or from a start with high spins in HSEsol.", "r²SCAN had relaxed the crystal to 10.13 Å³ per atom.", "Band gap (HSEsol): none, so it is a metal."]}, "run_times": {"this_calculation": ["r²SCAN single point, 6 runs (2 atoms): from 3 s (13×13×13 k-mesh) to 6 s (14×14×14 k-mesh, spin-polarised, light settings) on 4 vCPUs, summing to 26 s.", "r²SCAN relaxation, 2 runs (2 atoms): 6 s (16×16×16 k-mesh, 5 steps) and 10 s (22×22×22 k-mesh, 4 steps) on 4 vCPUs (Intel Xeon).", "HSEsol single point, 3 runs (2 atoms, 13×13×13 k-mesh): from 28 s to 48 s (spin-polarised) on 16 vCPUs, summing to 2.0 min.", "HSEsol relaxation (2 atoms, 13×13×13 k-mesh, 4 steps): 1.7 min on 16 vCPUs (AMD EPYC).", "Together these used 63 vCPU-minutes."]}}